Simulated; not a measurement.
{"formula": "CsAgInBr6", "space_group": "C2", "property": "magnetic ground state among collinear orders", "method": {"name": "r²SCAN+rVV10", "program": "dft", "known_error": "On insulators without a U in our tests, it told rightly whether a magnet has a net moment or is an antiferromagnet in 124 of 135, missed measured ordered moments by 0.4 μB on average, and gave an order to 9 of 22 that really have none. Its competing phases and elements may have used any of our builds. Put on one zero, their energies agreed within 0.13 meV per atom in nine of ten, but about one magnetic run in fifty ended in another state."}, "notes": ["The moments are spins alone, and a site's is that within a sphere whose radius is about 0.4 of its atom's shortest bond.", "A label such as Br1 counts that element's sites, in the structure's order.", "Without a U, the gap in r²SCAN+rVV10 of a compound with moments on an open d shell can be several times too narrow."], "caution": "Some of these results are doubtful; see the notes after them.", "structure": {"cell": {"a": 7.297, "b": 11.524, "c": 8.068, "beta": 94.4}, "sites": [["Cs", "2a", 0, 0, 0], ["Ag", "2b", 0, 0.3073, 0.5], ["In", "2b", 0, 0.6541, 0.5], ["Br", "4c", 0.1276, 0.473, 0.6953], ["Br", "4c", 0.1721, 0.7915, 0.7164], ["Br", "4c", 0.1924, 0.1509, 0.6728]], "relaxed_in": "r²SCAN+rVV10", "starting_structure": "a calculated one from the Alexandria database"}, "values": {"magnetic_order": "antiferromagnetic", "kind_of_order_is_decided_in_this_method": true, "net_moment_μB_per_formula_unit": 0.0, "site_moments_μB": {"Ag": [0.31, -0.31], "Br1": [0.12, -0.12], "Br3": [0.11, -0.11]}, "list_of_orders": [{"order": "the ground state's order (spins opposed in half of the Ag–Ag pairs at 6.82 Å and none at 8.07 Å)", "energy_meV_per_magnetic_atom": -1.5}, {"order": "spins opposed in half of the Ag–Ag pairs at 6.82 Å and all at 8.07 Å", "energy_meV_per_magnetic_atom": -1.3}, {"order": "spins opposed in none of the Ag–Ag pairs at 6.82 Å and all at 8.07 Å", "energy_meV_per_magnetic_atom": -0.5}, {"order": "spins opposed in all of the Ag–Ag pairs at 6.82 Å and all at 8.07 Å", "energy_meV_per_magnetic_atom": -0.2}, {"order": "parallel spins", "energy_meV_per_magnetic_atom": 0}]}, "ground_state": {"method": "r²SCAN+rVV10", "program": "dft", "energy_above_hull_meV_per_atom": 82}, "notes_on_the_results": {"notes": ["By their coarse meshes of k-points, the list's energies can be several meV off.", "Spins are opposed in half of the Ag–Ag pairs at 6.82 Å and in all at 7.30 Å. The spins form alternating (110) layers, 6.2 Å apart. With its spins parallel, the net moment is 1.00 μB per formula unit, which counts the spin outside the spheres too.", "This is the lowest state found from seven collinear starts. The list's distances and energies, per Ag, are from rougher runs with fewer k-points, on the structure relaxed from parallel spins. With the full k-points, and relaxed only where that promised a gain, this state lies 1.4 meV per Ag below parallel spins. Relaxing this order promised next to no gain, so its structure is the one to which the parallel start relaxed. The list leaves out further states, from +0.3 up."]}}